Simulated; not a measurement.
{"formula": "Cs2NaAuF6", "space_group": "I4/mmm", "property": "band gap under pressure", "method": {"name": "r²SCAN, from cells of slightly less and more volume with the shape and atoms relaxed, at 0 K", "program": "dft", "known_error": "In our tests of r²SCAN on nine mostly stiff crystals without moments, the gap's dE/d ln V was on average 1.0 eV from the measured one and its dE/dP 7 meV per GPa, though a soft crystal's error per GPa can be many times that."}, "notes": ["The slopes leave out spin–orbit coupling, which can change them.", "The remaining notes are on the crystal's structure and ground state.", "In our tests on compounds of Rh, Ir, Pd, Pt or Au with oxygen or a halogen, the gap in r²SCAN was typically 30 to 50% narrower than HSE06's, which may itself be too wide."], "structure": {"cell": {"a": 6.056, "c": 9.967}, "sites": [["Cs", "4d", 0, 0.5, 0.25], ["Na", "2a", 0, 0, 0], ["Au", "2b", 0, 0, 0.5], ["F", "4e", 0, 0, 0.221], ["F", "8h", 0.2732, 0.2732, 0]], "relaxed_in": "r²SCAN", "starting_structure": "a calculated one from the Alexandria database"}, "values": {"gap_slope_with_pressure_meV_per_GPa": -61.5, "gap_slope_with_log_volume_eV": 1.89, "least_direct_gap_slope_with_log_volume_eV": 1.81, "hydrostatic_bulk_modulus_GPa": 30.8}, "ground_state": {"method": "r²SCAN", "program": "dft", "energy_above_hull_meV_per_atom": 7, "band_gap_eV": 1.78, "band_gap_with_spin_orbit_eV": 1.81, "magnetic_order": "none"}, "notes_on_the_results": {"notes": ["With 2% less and more volume (steps of 0.02 in ln V), and the shape and atoms relaxed, the pressure changes by +0.66 and −0.57 GPa, which is a bulk modulus of 30.8 GPa. Each 1% of volume changes a by 0.28% and c by 0.43%.", "The r²SCAN gap changes by −37 meV when squeezed and by +39 meV when stretched, so dE/d ln V is 1.89 eV and dE/dP is −61.5 meV per GPa.", "The least direct gap changes by −36 meV when squeezed and by +37 meV when stretched, so its dE/d ln V is 1.81 eV and its dE/dP is −58.9 meV per GPa."]}, "run_times": {"this_property": ["r²SCAN relaxation in a fixed cell, 5 runs (10 atoms, 200 k-points): from 13 s (1 step) to 22 s (4 steps) on 4 vCPUs (Intel Xeon), summing to 89 s.", "r²SCAN single point with band energies, 3 runs (10 atoms, 75 k-points, bands at 40 k-points): 10 to 17 s each on 4 vCPUs (Intel Xeon), summing to 44 s.", "Together these used 8.9 vCPU-minutes."]}}